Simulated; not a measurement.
{"what": "The passage of one Bi atom through monolayer 1H-WS₂ with O in place of one S of the upper face.", "series": ["Metals through monolayer 1H-WS₂ with O in place of one S of the upper face (the metal changes)", "Bi through openings in monolayer 1H-WS₂ (the opening changes)", "Bi through sheets with O in place of one chalcogen of the upper face (the sheet changes)"], "method": "Plane-wave PAW DFT in our DFT code, with a smooth cutoff about 540 eV, Gaussian smearing of 0.01 eV, a dipole correction and a search for lower electronic states at each minimum and top. Structures, and every value that names no other method, are from r²SCAN+rVV10 on Γ alone, at its own lattice constant. The values of HSE06+rVV10, rev-vdW-DF2, RPBE are single points at those structures, and not their own minima or saddles. HSE06's rVV10 has our DFT code's own fitted damping. RPBE has no dispersion. VASP 6.6.1 repeated r²SCAN+rVV10's single points with its own PAW datasets, at 600 eV. Each value under energies includes the change that r²SCAN+rVV10 gave on a Γ-centred 3×3 k-mesh. The periodic cell is neutral, with one guest, and the sheet free-standing, with no substrate, metal film or field. Energies are static, with no zero-point or thermal terms, and with collinear spin and no spin–orbit coupling.", "search": "The learned potential PET-MAD-S 1.6 proposed the structures: it dropped the atom on up to ten spots of each face (or of one, where they're alike) and put it at 16 random places in the sheet, all within 2.4 Å of the defect's middle, and relaxed 12 ways through, of which 3 had their minima relaxed in DFT. The minima and tops given here were then relaxed in r²SCAN+rVV10, with every atom free and the cell fixed, the tops by a climbing elastic band. The atom was also dropped into the widest channel in r²SCAN+rVV10 itself. The path is the lowest over all those hops, which may be joined through copies by symmetry. Hops that looked far lower than the highest weren't climbed. No path was tried on which the atom stays behind in place of one of the sheet's, so a lower route may exist.", "lab_check": "The barriers are unchecked, as we found no measured one for a metal's passage through a known opening. Against related measurements, mostly on supported sheets or bulk crystals, r²SCAN+rVV10 missed two of our marks. Taking a top under the free atom's energy plus 0.3 eV as passable, it gave 4 of 5 reported outcomes (3 of them inferred with DFT's help), but not the only one that was blocked, Au at bilayer silica. For K on graphene it gave a binding 46% (0.46 eV) stronger, and a height just over 7% lower, than those on graphite, against marks of 25% and 7%. It met our marks on 6 bond lengths in graphene's holes (1.2% off on average; 4 are EXAFS fits of N-doped carbon powders) and on adatoms' sites and magnetism (5 of 6 right, but not Co's site).", "known_errors": "The search can miss a lower path or minimum. A second one, with other random starts and twice the effort, moved 5 of 58 random cases' barriers by over 0.1 eV: one down by 0.4 eV (53%), and four up by 8 to 14%. Another learned potential led DFT to a barrier over 0.1 eV lower in 2 of 27 (by 4 to 5%), and to such a deeper minimum in 1 of 28 (by 7% of its binding). Cells about twice as large moved 10 barriers by 0.05 eV on average (1.5% of their mean, but 45% of the smallest), and their binding energies by up to 7%, though the cases that depend most on the k-mesh weren't among them. In 4 cases VASP, on the same structures, differed by up to 0.02 eV in the barrier (at most 8%) and up to 0.13 eV in the binding energy (29% of that one).", "definitions": "A minimum counts if the guest has pulled none of the sheet's atoms from its place and lies within 3.2 Å of the defect's axis, or else only where no other was found. A landing is the lowest such one that an atom dropped from that side relaxed into, which can lie within the sheet, or at which the proposed paths stopped at over 2.1 Å from the middle on that side, if the way from there has the same top. A barrier is the path's top over that landing, so it leaves out the energy to get away again afterwards. The binding energy is the free atom's and the empty sheet's, less that of the deepest minimum that counts, which needn't lie on the path. A height is over the sheet's middle plane, as that lies about the atom. The solid metal is rhombohedral Bi.", "empty_sheet": {"cell": "W27S53O1", "unstrained_lattice_constant_A": 3.17, "faces_are_alike": false, "widest_straight_channel_radius_to_the_nuclei_A": 1.78, "cell_moment_muB": {"r²SCAN+rVV10": 0.0, "HSE06+rVV10": 0.0, "rev-vdW-DF2": 0.0, "RPBE": 0.0, "r²SCAN+rVV10 in VASP": 0.0}, "highest_filled_and_lowest_empty_level_from_the_upper_vacuum_eV": {"r²SCAN+rVV10": [-5.95, -4.04], "HSE06+rVV10": [-6.23, -3.89]}, "about": "This is the lowest form that was found from starts near the plain cut. One whose atoms have hopped to other sites could be lower.", "largest_move_as_the_opening_relaxed_A": 0.17}, "free_atom_moment_muB": {"r²SCAN+rVV10": 3.0, "HSE06+rVV10": 3.0, "rev-vdW-DF2": 3.0, "RPBE": 3.0, "r²SCAN+rVV10 in VASP": 3.0}, "outcome": "In r²SCAN+rVV10 the cell's moment is 3 μB at the upper landing and 1 at the top, so the barrier assumes that the spin changes freely on the way.", "energies": {"barrier_from_above_eV": {"r²SCAN+rVV10": 8.89, "HSE06+rVV10": 8.26, "rev-vdW-DF2": 8.48, "RPBE": 9.2, "r²SCAN+rVV10 in VASP": 8.95}, "barrier_from_below_eV": {"r²SCAN+rVV10": 8.77, "HSE06+rVV10": 8.14, "rev-vdW-DF2": 8.36, "RPBE": 9.23, "r²SCAN+rVV10 in VASP": 8.83}, "binding_energy_eV": {"r²SCAN+rVV10": 0.39, "HSE06+rVV10": 0.43, "rev-vdW-DF2": 0.44, "RPBE": -0.11, "r²SCAN+rVV10 in VASP": 0.4}, "top_over_the_free_atom_eV": {"r²SCAN+rVV10": 8.5, "HSE06+rVV10": 7.83, "rev-vdW-DF2": 8.04, "RPBE": 9.3, "r²SCAN+rVV10 in VASP": 8.56}, "deepest_minimum_over_the_solid_metal_eV": {"r²SCAN+rVV10": 2.15}, "top_over_the_solid_metal_eV": {"r²SCAN+rVV10": 11.05}, "deepest_minimum_over_an_adatom_on_the_perfect_sheet_eV": {"r²SCAN+rVV10": -0.12, "HSE06+rVV10": -0.11, "rev-vdW-DF2": -0.11, "RPBE": 0.03}, "top_over_an_adatom_on_the_perfect_sheet_eV": {"r²SCAN+rVV10": 8.78, "HSE06+rVV10": 8.15, "rev-vdW-DF2": 8.37, "RPBE": 9.23}}, "agreement": {"barrier_from_above": "The 4 functionals span 0.94 eV (11% of r²SCAN+rVV10's value), and agree on the sign.", "binding_energy": "The 4 functionals span 0.55 eV (141% of r²SCAN+rVV10's value), and differ in sign.", "top_over_the_free_atom": "The 4 functionals span 1.47 eV (17% of r²SCAN+rVV10's value), and agree on the sign."}, "rates": {"about": "log₁₀ of the passages a second of an atom at the upper landing, by Arrhenius's law with an assumed, and not calculated, attempt frequency of 10¹³ per second. It leaves out getting away on the far side, and the atom's leaving by easier ways.", "at_100_C": {"r²SCAN+rVV10": -107.1, "HSE06+rVV10": -98.6, "rev-vdW-DF2": -101.5, "RPBE": -111.3, "spread_in_decades": 12.7}, "at_400_C": {"r²SCAN+rVV10": -53.6, "HSE06+rVV10": -48.8, "rev-vdW-DF2": -50.5, "RPBE": -55.9, "spread_in_decades": 7.0}}, "landing_from_above": {"height_A": 4.14, "nearest_neighbours_A": {"O": [3.06]}, "guest_hirshfeld_moment_muB": 2.62, "guest_bader_charge_e": 0.15, "largest_move_of_a_sheet_atom_A": 0.01, "cell_moment_muB": {"r²SCAN+rVV10": 3.0, "HSE06+rVV10": 3.0, "rev-vdW-DF2": 3.0, "RPBE": 3.0, "r²SCAN+rVV10 in VASP": 3.0}, "highest_filled_and_lowest_empty_level_from_the_upper_vacuum_eV": {"r²SCAN+rVV10": [-5.25, -4.02], "HSE06+rVV10": [-5.47, -3.88]}}, "landing_from_below": {"height_A": -4.74, "nearest_neighbours_A": {"S": [3.61, 3.62, 3.74]}, "guest_hirshfeld_moment_muB": 2.7, "guest_bader_charge_e": 0.1, "largest_move_of_a_sheet_atom_A": 0.0, "cell_moment_muB": {"r²SCAN+rVV10": 3.0, "HSE06+rVV10": 3.0, "rev-vdW-DF2": 3.0, "RPBE": 3.0, "r²SCAN+rVV10 in VASP": 3.0}, "highest_filled_and_lowest_empty_level_from_the_upper_vacuum_eV": {"r²SCAN+rVV10": [-5.4, -4.04], "HSE06+rVV10": [-5.62, -3.9]}}, "top_of_the_path": {"height_A": -0.75, "nearest_neighbours_A": {"O": [2.25], "S": [2.45], "W": [2.57, 2.77, 2.77]}, "guest_hirshfeld_moment_muB": 0.11, "guest_bader_charge_e": 0.82, "sheet_bonds_opened": ["O–W from 2.06 to 3.91 Å", "S–W from 2.41 to 4.98 Å"], "sheet_bonds_made": ["S–W from 4.07 to 2.56 Å", "S–W from 4.02 to 2.48 Å"], "largest_move_of_a_sheet_atom_A": 1.62, "cell_moment_muB": {"r²SCAN+rVV10": 1.0, "HSE06+rVV10": 1.0, "rev-vdW-DF2": 1.0, "RPBE": 1.0, "r²SCAN+rVV10 in VASP": 1.0}, "highest_filled_and_lowest_empty_level_from_the_upper_vacuum_eV": {"r²SCAN+rVV10": [-4.84, -4.49], "HSE06+rVV10": [-5.03, -4.37]}, "energy_of_bending_the_sheet_alone_eV": 9.32}, "path": {"about": "From above to below, in r²SCAN+rVV10, without the finer mesh. Energies count from the landing from above, and the images' include the smearing's entropy.", "steps": [{"minimum_eV": 0.0, "height_A": 4.14, "nearest_neighbours_A": {"O": [3.06]}}, {"hop": "climbed", "top_eV": 8.84, "images_height_A": [4.14, 2.54, 0.61, -0.75, -3.08, -4.72, -4.84, -4.91, -4.15], "images_eV": [0.0, 1.89, 8.72, 8.84, 2.44, 0.2, 0.15, 0.15, 0.48], "images_cell_moment_muB": [3.0, 1.0, 1.0, 1.0, 1.0, 3.0, 3.0, 3.0, 1.0], "its_dips_relaxed": [{"minimum_eV": 0.13, "height_A": -4.74, "nearest_neighbours_A": {"S": [3.6, 3.63, 3.75]}}]}, {"minimum_eV": 0.48, "height_A": -4.15, "nearest_neighbours_A": {"S": [2.51]}}, {"hop": "not climbed, as it looked far lower than the highest"}, {"minimum_eV": 0.13, "height_A": -4.74, "nearest_neighbours_A": {"S": [3.61, 3.62, 3.74]}}], "crosses_this_far_from_the_axis_A": 0.9, "higher_paths_tops_eV": [8.93, 9.28]}, "structures": {"about": "Cartesian positions in Å, from r²SCAN+rVV10, of the guest and of 24 of the sheet's atoms about its way.", "cell": [[14.265, 8.236, 0.0], [-14.265, 8.236, 0.0], [0.0, 0.0, 17.0]], "empty": ["W 3.15 -1.82 -0.02", "W 1.52 0.88 -0.08", "S 3.10 0.01 1.53", "S 3.17 0.01 -1.59", "W -1.52 0.88 -0.08", "O 0.00 0.00 1.01", "S 0.00 0.00 -1.73", "W -3.16 3.64 0.00", "S -1.55 2.68 1.53", "S -1.60 2.74 -1.59", "W 0.00 3.64 -0.02", "S 1.55 2.68 1.53", "S 1.60 2.74 -1.59", "W 3.16 3.64 0.00", "W -1.58 -4.56 0.00", "W -3.15 -1.82 -0.02", "S -1.54 -2.68 1.53", "S -1.57 -2.75 -1.59", "W 0.00 -1.76 -0.08", "S 1.54 -2.68 1.53", "S 1.57 -2.75 -1.59", "W -4.74 0.92 0.00", "S -3.10 0.01 1.53", "S -3.17 0.01 -1.59"], "landing_from_above": ["Bi -0.02 0.01 4.05", "W 3.15 -1.82 -0.02", "W 1.53 0.88 -0.09", "S 3.09 0.01 1.53", "S 3.17 0.01 -1.59", "W -1.53 0.88 -0.09", "O 0.00 0.00 1.00", "S 0.00 0.00 -1.74", "W -3.16 3.64 0.00", "S -1.55 2.67 1.53", "S -1.60 2.74 -1.59", "W 0.00 3.64 -0.02", "S 1.55 2.67 1.53", "S 1.60 2.74 -1.59", "W 3.16 3.64 0.00", "W -1.57 -4.56 0.00", "W -3.15 -1.82 -0.02", "S -1.54 -2.68 1.53", "S -1.58 -2.75 -1.59", "W 0.00 -1.76 -0.09", "S 1.54 -2.68 1.53", "S 1.58 -2.75 -1.59", "W -4.74 0.92 0.00", "S -3.09 0.01 1.53", "S -3.17 0.01 -1.59"], "landing_from_below": ["Bi -1.88 -1.08 -4.78", "W 3.15 -1.82 -0.02", "W 1.52 0.88 -0.07", "S 3.10 0.01 1.53", "S 3.17 0.01 -1.59", "W -1.52 0.88 -0.08", "O 0.00 0.00 1.01", "S 0.00 0.00 -1.73", "W -3.16 3.64 0.00", "S -1.55 2.68 1.53", "S -1.60 2.74 -1.59", "W 0.00 3.64 -0.02", "S 1.55 2.68 1.53", "S 1.60 2.74 -1.59", "W 3.16 3.64 0.00", "W -1.57 -4.56 0.01", "W -3.15 -1.82 -0.02", "S -1.54 -2.68 1.54", "S -1.57 -2.75 -1.59", "W 0.00 -1.76 -0.08", "S 1.54 -2.68 1.53", "S 1.57 -2.75 -1.59", "W -4.74 0.92 0.01", "S -3.09 0.00 1.54", "S -3.17 0.01 -1.59"], "top_of_the_path": ["Bi -0.86 0.49 -0.97", "W 3.30 -1.91 -0.08", "W 1.82 0.77 -0.32", "S 3.18 -0.06 1.45", "S 3.52 -0.10 -1.70", "W -2.93 1.69 -0.03", "O 0.40 -0.23 0.75", "S 0.87 -0.50 -2.39", "W -3.17 4.14 0.07", "S -1.58 2.91 1.51", "S -1.72 3.17 -1.65", "W 0.02 3.76 -0.09", "S 1.52 2.56 1.36", "S 1.62 2.78 -1.70", "W 3.15 3.60 -0.05", "W -1.54 -4.53 -0.05", "W -3.24 -1.90 -0.09", "S -1.45 -2.60 1.36", "S -1.59 -2.80 -1.70", "W 0.24 -1.96 -0.32", "S 1.64 -2.73 1.45", "S 1.85 -2.99 -1.70", "W -5.17 0.68 0.07", "S -3.31 -0.09 1.51", "S -3.60 -0.09 -1.65"]}, "run_times": ["relaxation with r²SCAN+rVV10 in our DFT code (3 atoms): 5 s on 8 vCPUs (AMD EPYC).", "starting structures, relaxed by the learned potential PET-MAD-S 1.6 (81 atoms): 51 s on 4 vCPUs (AMD EPYC).", "r²SCAN+rVV10 relaxations in our DFT code, with searches for lower electronic states, 17 runs (81 to 82 atoms): 87 to 1,858 s each on 16 vCPUs (AMD EPYC, Intel Xeon).", "a search for resting places and paths, by the learned potential PET-MAD-S 1.6 (82 atoms): 1,631 s on 8 vCPUs (AMD EPYC).", "r²SCAN+rVV10 climbing elastic band in our DFT code, with a search for lower electronic states at its top, 3 runs (82 atoms): 2,879 to 3,306 s each on 16 vCPUs (AMD EPYC, Intel Xeon).", "single points in our DFT code, with searches for lower electronic states, by r²SCAN+rVV10, rev-vdW-DF2, RPBE, 5 runs (1 to 82 atoms): 77 to 3,680 s each on 16 vCPUs (AMD EPYC, Intel Xeon).", "HSE06+rVV10 single point in our DFT code, started from r²SCAN+rVV10's, with searches for lower electronic states, 3 runs (82 atoms): 38 to 51 s each on one H100.", "single points in our DFT code, with searches for lower electronic states, by r²SCAN+rVV10 (81 atoms): 324 s on 16 vCPUs (Intel Xeon).", "HSE06+rVV10 single point in our DFT code, started from r²SCAN+rVV10's, with searches for lower electronic states, 2 runs (1 to 81 atoms): 13 to 33 s each on one H200.", "r²SCAN+rVV10 relaxation of the solid metal in our DFT code (2 atoms): 20 s on 8 vCPUs (AMD EPYC)."]}